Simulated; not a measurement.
{"formula": "CeRhIn5", "space_group": "P4/mmm", "property": "relaxed structure and ground state", "method": {"name": "PBE+D3", "program": "dft", "in_general": "The crystal is relaxed with density functional theory in a plane-wave PAW code, using PBE+D3, with spin. That is PBE, a GGA functional, with the D3(BJ) correction for dispersion forces. DFT starts from a learned potential's guess (PET-MAD or PET-OMat) where that lies near the starting structure, and from the starting structure too where the guess goes far. A few collinear magnetic orders are tried wherever a moment survives, and the relaxation keeps the starting symmetry unless such an order lowers it. All this is at 0 K, for perfectly ordered crystals, without zero-point energy, spin–orbit coupling or a Hubbard U."}, "notes": ["Ce's 4f electrons are in the valence. Functionals often place such levels poorly, and we haven't tested PBE+D3 on them."], "structure": {"cell": {"a": 4.647, "c": 7.472}, "sites": [["Ce", "1a", 0, 0, 0], ["Rh", "1b", 0, 0, 0.5], ["In", "1c", 0.5, 0.5, 0], ["In", "4i", 0, 0.5, 0.3017]], "relaxed_in": "PBE+D3", "starting_structure": "a calculated one from the Materials Project", "before_relaxation": {"space_group": "P4/mmm", "cell": {"a": 4.696, "c": 7.536}, "sites": [["Ce", "1a", 0, 0, 0], ["Rh", "1b", 0, 0, 0.5], ["In", "1c", 0.5, 0.5, 0], ["In", "4i", 0, 0.5, 0.3048]]}}, "values": {"volume_Å3_per_atom": 23.05, "density_g_per_cm3": 8.41, "formation_energy_eV_per_atom": -0.436, "band_gap_eV": 0.0, "magnetic_order": "ferromagnetic", "net_spin_moment_μB_per_formula_unit": 0.88, "largest_atomic_spin_moment_μB": 0.7}, "notes_on_the_results": {"notes": ["Relaxed CeRhIn₅: space group P4/mmm, 7 atoms in the primitive cell, 23.05 Å³ per atom, 8.41 g/cm³", "Neighbours: Ce has 12 In (8 at 3.24 and 4 at 3.29 Å). Rh has 8 In at 2.76 Å [cube]. In1 has 8 In at 3.24 Å and 4 Ce at 3.29 Å [cuboctahedron]. In2 has 2 Rh at 2.76 Å, 7 In (1 at 2.96, 2 at 3.24 and 4 at 3.29 Å) and 2 Ce at 3.24 Å. The shortest Ce–Rh distance is 3.74 Å.", "Formation energy: −0.436 eV per atom, from fcc Ce (space group Fm-3m), fcc Rh (space group Fm-3m) and fcc In (space group Fm-3m, not its usual form).", "Magnetism: ferromagnetic, with a net moment of 0.88 μB per formula unit (μ₀M = 0.063 T). The moments within atomic spheres, whose radii are about 0.4 of each atom's shortest bond and so grow with it, are Ce 0.70 μB.", "This is the lowest state found from seven collinear starts. On the structure relaxed from parallel spins, rougher runs with fewer k-points give the states these energies in meV per Ce, by the share of Ce–Ce pairs that are opposed: parallel, −22; half at 4.65 Å and none at 7.47 Å, −13.6; none at 4.65 Å and all at 7.47 Å, −13.1; half at 4.65 Å and all at 7.47 Å, −12.8; all at 4.65 Å and none at 7.47 Å, −11.9; no moments, 0. With the full k-points, and relaxed only where that promised a gain, the best other state lies 6.9 meV per Ce higher.", "Band gap (PBE+D3): none, so it is a metal. The density of states at the Fermi level, averaged over about 0.1 eV, is 0.95 per eV per atom. Its spin polarisation is 50%, in favour of the majority spin."]}, "run_times": {"this_calculation": ["PBE+D3 single point, 12 runs: from 5 s (7 atoms, 192 k-points, light settings) to 4.2 min (14 atoms, 128 k-points, spin-polarised, light settings) on 4 vCPUs (Intel Xeon), summing to 14 min.", "PBE+D3 single point, 4 runs (spin-polarised): from 37 s (7 atoms, 576 k-points) to 93 s (14 atoms, 128 k-points, light settings) on 16 vCPUs, summing to 4.0 min.", "PBE+D3 relaxation, 2 runs (7 atoms, 256 k-points, spin-polarised, 5 steps): 3.5 to 3.6 min each on 4 vCPUs (Intel Xeon).", "PBE+D3 single point with band energies, 2 runs (7 atoms, 576 k-points, bands at 138 k-points, spin-polarised): 19 to 53 s each on 16 vCPUs (AMD EPYC).", "s-dftd3, D3 dispersion energies at several volumes (7 atoms): 1 s on 4 vCPUs (AMD EPYC).", "Together these used 2.8 vCPU-hours."]}}